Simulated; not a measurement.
{"series": "Guests at the coincidence interface of Ru(0001) with Si-terminated 3C-SiC(111)", "what_changes": "the guest", "about": "These values are gathered from the members' own records, and the series may have further members that aren't given here. A pair of members is compared in the methods that have both. The methods disagree on it if two put it in opposite orders, each by more than any stated margin, and it's otherwise too close to tell if one is within that margin. Signs are counted likewise. A percentage is null where the mean size is within the margin. Agreement between methods doesn't show that they're right.", "quantities": [{"quantity": "segregation energy, in eV: the guest's lowest form at the interface less its lowest in the bulk, so negative where it's bound", "methods_and_checks": [{"for": ["B", "C", "N", "O", "F", "Mg", "Al", "Si", "P", "S", "Cl", "Ti", "Ni", "Cu", "Zn", "Ge", "Zr", "Nb", "Mo", "Ag", "Sn", "Ta", "W"], "about": "r²SCAN relaxations, from a learned potential's search, with the other methods as single points on those structures, scaled to their own lattices. They're at 0 K, with one guest in a small periodic cell. In our tests on 6 cases at interfaces, twice the area moved the lowest segregation energy by 0.04 eV on average (8% of the mean size, and at most 0.11 eV), and the change in the work of separation by 0.07 eV on average (8% of the mean size, and at most 0.18 eV). Harder searches on other potentials found a form over 0.05 eV lower, in the bulk or at the interface, in none of 20 random cases, and on the faces in 4 of 20. None of those tests had a compound wire or SiO2. Too few measurements could be compared to pass or fail our segregation energies at interfaces. Against the only one, a loosely measured enthalpy at Al's interface with Al₂O₃, r²SCAN bound the guest too weakly, by 57% of the measured size."}, {"for": ["Cr", "Mn", "Co"], "about": "r²SCAN relaxations, from a learned potential's search, with the other methods as single points on those structures, scaled to their own lattices. They're at 0 K, with one guest in a small periodic cell. In our tests on 6 cases at interfaces, twice the area moved the lowest segregation energy by 0.04 eV on average (8% of the mean size, and at most 0.11 eV), and the change in the work of separation by 0.07 eV on average (8% of the mean size, and at most 0.18 eV). Harder searches on other potentials found a form over 0.05 eV lower, in the bulk or at the interface, in none of 20 random cases, and on the faces in 4 of 20. None of those tests had a compound wire or SiO2. Too few measurements could be compared to pass or fail our segregation energies at interfaces. Against the only one, a loosely measured enthalpy at Al's interface with Al₂O₃, r²SCAN bound the guest too weakly, by 57% of the measured size."}], "members": [{"member": "B", "r²SCAN": -1.45, "PBEsol": -1.55, "RPBE": -1.3}, {"member": "C", "r²SCAN": -0.64}, {"member": "N", "r²SCAN": -1.92, "PBEsol": -1.65, "RPBE": -1.79}, {"member": "O", "r²SCAN": -2.77, "PBEsol": -2.62, "RPBE": -2.59}, {"member": "F", "r²SCAN": -3.04, "PBEsol": -2.83, "RPBE": -2.9}, {"member": "Mg", "r²SCAN": -1.19, "PBEsol": -1.16, "RPBE": -1.11}, {"member": "Al"}, {"member": "Si", "r²SCAN": -0.53, "PBEsol": -0.39, "RPBE": -0.5}, {"member": "P", "r²SCAN": -1.01, "PBEsol": -0.74, "RPBE": -0.94}, {"member": "S", "r²SCAN": -1.42, "PBEsol": -1.15, "RPBE": -1.27}, {"member": "Cl", "r²SCAN": -2.01, "PBEsol": -1.68, "RPBE": -1.83}, {"member": "Ti", "r²SCAN": -0.95, "PBEsol": -0.95, "RPBE": -0.89}, {"member": "Cr", "r²SCAN": -0.38, "RPBE": -0.14}, {"member": "Mn", "r²SCAN": -0.54, "PBEsol": -0.1, "RPBE": -0.32}, {"member": "Co", "r²SCAN": -0.36, "PBEsol": -0.31, "RPBE": -0.26}, {"member": "Ni", "r²SCAN": -0.56, "RPBE": -0.52}, {"member": "Cu"}, {"member": "Zn"}, {"member": "Ge", "r²SCAN": -0.67, "PBEsol": -0.55, "RPBE": -0.64}, {"member": "Zr", "r²SCAN": -1.62, "PBEsol": -1.62, "RPBE": -1.52}, {"member": "Nb", "r²SCAN": -1.0, "PBEsol": -1.02, "RPBE": -0.91}, {"member": "Mo", "r²SCAN": -0.43, "PBEsol": -0.46, "RPBE": -0.38}, {"member": "Ag", "r²SCAN": -1.06, "PBEsol": -1.07, "RPBE": -1.0}, {"member": "Sn", "r²SCAN": -0.81, "PBEsol": -0.77, "RPBE": -0.79}, {"member": "Ta", "r²SCAN": -0.9, "PBEsol": -0.94, "RPBE": -0.83}, {"member": "W", "r²SCAN": -0.32, "PBEsol": -0.38, "RPBE": -0.28}]}, {"quantity": "change in the ideal work of separation, in eV for each guest, when the interface is parted into two free faces, with the guest on the face of the wire", "methods_and_checks": [{"for": ["B", "C", "N", "O", "F", "Mg", "Al", "Si", "P", "S", "Cl", "Ti", "Ni", "Cu", "Zn", "Ge", "Zr", "Mo", "Ag", "Sn", "Ta", "W"], "about": "r²SCAN relaxations, from a learned potential's search, with the other methods as single points on those structures, scaled to their own lattices. They're at 0 K, with one guest in a small periodic cell. In our tests on 6 cases at interfaces, twice the area moved the lowest segregation energy by 0.04 eV on average (8% of the mean size, and at most 0.11 eV), and the change in the work of separation by 0.07 eV on average (8% of the mean size, and at most 0.18 eV). Harder searches on other potentials found a form over 0.05 eV lower, in the bulk or at the interface, in none of 20 random cases, and on the faces in 4 of 20. None of those tests had a compound wire or SiO2. This sort missed its lab check, of the sign of a guest's effect on adhesion. With the guest in the lowest form that counted on either face, r²SCAN (in some cases r²SCAN+rVV10) had the right sign in 12 of 13 cases where it lowers a measured adhesion, and in 6 of 11 where it raises one (3 of 11 before we found values on oxides' faces unsound, and stopped counting them). With the guest kept on the wire's face those were 9 of 13 and 9 of 11. Most of the measurements are loose, and a bare face can be far more reactive than a real one."}, {"for": ["Cr", "Mn", "Co"], "about": "r²SCAN relaxations, from a learned potential's search, with the other methods as single points on those structures, scaled to their own lattices. They're at 0 K, with one guest in a small periodic cell. In our tests on 6 cases at interfaces, twice the area moved the lowest segregation energy by 0.04 eV on average (8% of the mean size, and at most 0.11 eV), and the change in the work of separation by 0.07 eV on average (8% of the mean size, and at most 0.18 eV). Harder searches on other potentials found a form over 0.05 eV lower, in the bulk or at the interface, in none of 20 random cases, and on the faces in 4 of 20. None of those tests had a compound wire or SiO2. This sort missed its lab check, of the sign of a guest's effect on adhesion. With the guest in the lowest form that counted on either face, r²SCAN (in some cases r²SCAN+rVV10) had the right sign in 12 of 13 cases where it lowers a measured adhesion, and in 6 of 11 where it raises one (3 of 11 before we found values on oxides' faces unsound, and stopped counting them). With the guest kept on the wire's face those were 9 of 13 and 9 of 11. Most of the measurements are loose, and a bare face can be far more reactive than a real one."}], "members": [{"member": "B", "note": "A form on the faces that relaxed about 0.1 eV lower isn't counted, since in it the guest has sunk into the other material, or displaced one of its atoms. In r²SCAN, PBEsol and RPBE, on the faces, the cell without the guest is magnetic, and the guest can change its moments. ", "r²SCAN": 0.27, "PBEsol": 0.42, "RPBE": 0.35}, {"member": "C", "note": "In r²SCAN, PBEsol and RPBE, on the faces, the cell without the guest is magnetic, and the guest can change its moments. ", "r²SCAN": -1.08, "PBEsol": -0.98, "RPBE": -0.97}, {"member": "N", "note": "In r²SCAN, PBEsol and RPBE, on the faces, the cell without the guest is magnetic, and the guest can change its moments. ", "r²SCAN": -1.18, "PBEsol": -1.39, "RPBE": -1.23}, {"member": "O", "note": "In r²SCAN, PBEsol and RPBE, on the faces, the cell without the guest is magnetic, and the guest can change its moments. ", "r²SCAN": -1.52, "PBEsol": -1.84, "RPBE": -1.65}, {"member": "F", "note": "In r²SCAN, PBEsol and RPBE, on the faces, the cell without the guest is magnetic, and the guest can change its moments. ", "r²SCAN": -2.0, "PBEsol": -2.44, "RPBE": -2.05}, {"member": "Mg", "note": "In r²SCAN, PBEsol and RPBE, on the faces, the cell without the guest is magnetic, and the guest can change its moments. ", "r²SCAN": -0.54, "RPBE": -0.47}, {"member": "Al", "note": "A form on the SiC that relaxed about 0.1 eV lower than the one given there isn't counted, since in it the guest has sunk into the other material, or displaced one of its atoms. In r²SCAN, PBEsol and RPBE, on the faces, the cell without the guest is magnetic, and the guest can change its moments. ", "r²SCAN": -0.45, "RPBE": -0.36}, {"member": "Si", "note": "In r²SCAN, PBEsol and RPBE, on the faces, the cell without the guest is magnetic, and the guest can change its moments. ", "r²SCAN": -0.61, "RPBE": -0.54}, {"member": "P", "note": "In r²SCAN, PBEsol and RPBE, on the faces, the cell without the guest is magnetic, and the guest can change its moments. ", "r²SCAN": -1.62, "PBEsol": -1.65, "RPBE": -1.54}, {"member": "S", "note": "In r²SCAN, PBEsol and RPBE, on the faces, the cell without the guest is magnetic, and the guest can change its moments. ", "r²SCAN": -3.39, "PBEsol": -3.45, "RPBE": -3.29}, {"member": "Cl", "note": "In r²SCAN, PBEsol and RPBE, on the faces, the cell without the guest is magnetic, and the guest can change its moments. ", "r²SCAN": -4.34, "PBEsol": -4.43, "RPBE": -4.21}, {"member": "Ti", "note": "A form on the SiC that relaxed about 0.5 eV lower than the one given there isn't counted, since in it the guest has sunk into the other material, or displaced one of its atoms. In r²SCAN, PBEsol and RPBE, on the faces, the cell without the guest is magnetic, and the guest can change its moments. ", "r²SCAN": 0.5, "PBEsol": 0.46, "RPBE": 0.49}, {"member": "Cr", "r²SCAN": 0.07, "RPBE": -0.21}, {"member": "Mn", "r²SCAN": -0.14, "PBEsol": -0.01, "RPBE": -0.03}, {"member": "Co", "r²SCAN": -0.08, "PBEsol": 0.13, "RPBE": 0.0}, {"member": "Ni", "note": "In r²SCAN, PBEsol and RPBE, on the faces, the cell without the guest is magnetic, and the guest can change its moments. ", "r²SCAN": 0.12, "PBEsol": 0.13, "RPBE": 0.06}, {"member": "Cu", "note": "In r²SCAN, PBEsol and RPBE, on the faces, the cell without the guest is magnetic, and the guest can change its moments. ", "r²SCAN": -0.19, "PBEsol": -0.18, "RPBE": -0.24}, {"member": "Zn", "note": "In r²SCAN, PBEsol and RPBE, on the faces, the cell without the guest is magnetic, and the guest can change its moments. ", "RPBE": -0.59}, {"member": "Ge", "note": "In r²SCAN, PBEsol and RPBE, on the faces, the cell without the guest is magnetic, and the guest can change its moments. ", "r²SCAN": -1.0, "PBEsol": -1.15, "RPBE": -0.91}, {"member": "Zr", "note": "A form on the SiC that relaxed about 0.7 eV lower than the one given there isn't counted, since in it the guest has sunk into the other material, or displaced one of its atoms. In r²SCAN, PBEsol and RPBE, on the faces, the cell without the guest is magnetic, and the guest can change its moments. ", "r²SCAN": 0.25, "PBEsol": 0.14, "RPBE": 0.32}, {"member": "Mo", "note": "In r²SCAN, PBEsol and RPBE, on the faces, the cell without the guest is magnetic, and the guest can change its moments. ", "r²SCAN": 0.09, "PBEsol": 0.15, "RPBE": 0.07}, {"member": "Ag", "note": "In r²SCAN, PBEsol and RPBE, on the faces, the cell without the guest is magnetic, and the guest can change its moments. ", "r²SCAN": -0.82, "PBEsol": -0.69, "RPBE": -1.06}, {"member": "Sn", "note": "In r²SCAN, PBEsol and RPBE, on the faces, the cell without the guest is magnetic, and the guest can change its moments. ", "r²SCAN": -1.66, "PBEsol": -1.77, "RPBE": -1.52}, {"member": "Ta", "note": "A form on the SiC that relaxed about 0.9 eV lower than the one given there isn't counted, since in it the guest has sunk into the other material, or displaced one of its atoms. In r²SCAN, PBEsol and RPBE, on the faces, the cell without the guest is magnetic, and the guest can change its moments. ", "r²SCAN": 0.5, "RPBE": 0.47}, {"member": "W", "note": "In r²SCAN, PBEsol and RPBE, on the faces, the cell without the guest is magnetic, and the guest can change its moments. ", "r²SCAN": -0.04, "PBEsol": 0.05, "RPBE": -0.05}]}, {"quantity": "change in the ideal work of separation, in eV for each guest, when the interface is parted into two free faces, with the guest on the face of the other material", "methods_and_checks": [{"for": ["B", "C", "N", "O", "F", "Mg", "Al", "Si", "P", "S", "Cl", "Ti", "Ni", "Cu", "Zn", "Ge", "Zr", "Mo", "Ag", "Sn", "Ta", "W"], "about": "r²SCAN relaxations, from a learned potential's search, with the other methods as single points on those structures, scaled to their own lattices. They're at 0 K, with one guest in a small periodic cell. In our tests on 6 cases at interfaces, twice the area moved the lowest segregation energy by 0.04 eV on average (8% of the mean size, and at most 0.11 eV), and the change in the work of separation by 0.07 eV on average (8% of the mean size, and at most 0.18 eV). Harder searches on other potentials found a form over 0.05 eV lower, in the bulk or at the interface, in none of 20 random cases, and on the faces in 4 of 20. None of those tests had a compound wire or SiO2. This sort missed its lab check, of the sign of a guest's effect on adhesion. With the guest in the lowest form that counted on either face, r²SCAN (in some cases r²SCAN+rVV10) had the right sign in 12 of 13 cases where it lowers a measured adhesion, and in 6 of 11 where it raises one (3 of 11 before we found values on oxides' faces unsound, and stopped counting them). With the guest kept on the wire's face those were 9 of 13 and 9 of 11. Most of the measurements are loose, and a bare face can be far more reactive than a real one."}, {"for": ["Cr", "Mn", "Co"], "about": "r²SCAN relaxations, from a learned potential's search, with the other methods as single points on those structures, scaled to their own lattices. They're at 0 K, with one guest in a small periodic cell. In our tests on 6 cases at interfaces, twice the area moved the lowest segregation energy by 0.04 eV on average (8% of the mean size, and at most 0.11 eV), and the change in the work of separation by 0.07 eV on average (8% of the mean size, and at most 0.18 eV). Harder searches on other potentials found a form over 0.05 eV lower, in the bulk or at the interface, in none of 20 random cases, and on the faces in 4 of 20. None of those tests had a compound wire or SiO2. This sort missed its lab check, of the sign of a guest's effect on adhesion. With the guest in the lowest form that counted on either face, r²SCAN (in some cases r²SCAN+rVV10) had the right sign in 12 of 13 cases where it lowers a measured adhesion, and in 6 of 11 where it raises one (3 of 11 before we found values on oxides' faces unsound, and stopped counting them). With the guest kept on the wire's face those were 9 of 13 and 9 of 11. Most of the measurements are loose, and a bare face can be far more reactive than a real one."}], "members": [{"member": "B", "note": "A form on the faces that relaxed about 0.1 eV lower isn't counted, since in it the guest has sunk into the other material, or displaced one of its atoms. In r²SCAN, PBEsol and RPBE, on the faces, the cell without the guest is magnetic, and the guest can change its moments. ", "r²SCAN": -0.1, "PBEsol": -0.29, "RPBE": -0.24}, {"member": "C", "note": "In r²SCAN, PBEsol and RPBE, on the faces, the cell without the guest is magnetic, and the guest can change its moments. ", "r²SCAN": -0.27, "PBEsol": -0.62, "RPBE": -0.37}, {"member": "N", "note": "In r²SCAN, PBEsol and RPBE, on the faces, the cell without the guest is magnetic, and the guest can change its moments. ", "r²SCAN": -1.02, "PBEsol": -1.55, "RPBE": -1.28}, {"member": "O", "note": "In r²SCAN, PBEsol and RPBE, on the faces, the cell without the guest is magnetic, and the guest can change its moments. ", "r²SCAN": -2.15, "PBEsol": -2.68, "RPBE": -2.45}, {"member": "F", "note": "In r²SCAN, PBEsol and RPBE, on the faces, the cell without the guest is magnetic, and the guest can change its moments. ", "r²SCAN": -4.44, "PBEsol": -4.85, "RPBE": -4.5}, {"member": "Mg", "note": "In r²SCAN, PBEsol and RPBE, on the faces, the cell without the guest is magnetic, and the guest can change its moments. ", "r²SCAN": -0.49, "PBEsol": -1.2, "RPBE": -0.81}, {"member": "Al", "note": "A form on the SiC that relaxed about 0.1 eV lower than the one given there isn't counted, since in it the guest has sunk into the other material, or displaced one of its atoms. In r²SCAN, PBEsol and RPBE, on the faces, the cell without the guest is magnetic, and the guest can change its moments. ", "r²SCAN": 0.03, "PBEsol": -0.4, "RPBE": -0.18}, {"member": "Si", "note": "In r²SCAN, PBEsol and RPBE, on the faces, the cell without the guest is magnetic, and the guest can change its moments. ", "r²SCAN": 0.09, "PBEsol": -0.35, "RPBE": -0.18}, {"member": "P", "note": "In r²SCAN, PBEsol and RPBE, on the faces, the cell without the guest is magnetic, and the guest can change its moments. ", "r²SCAN": -1.34, "PBEsol": -1.73, "RPBE": -1.62}, {"member": "S", "note": "In r²SCAN, PBEsol and RPBE, on the faces, the cell without the guest is magnetic, and the guest can change its moments. ", "r²SCAN": -2.86, "PBEsol": -3.32, "RPBE": -3.11}, {"member": "Cl", "note": "In r²SCAN, PBEsol and RPBE, on the faces, the cell without the guest is magnetic, and the guest can change its moments. ", "r²SCAN": -5.13, "PBEsol": -5.14, "RPBE": -5.14}, {"member": "Ti", "note": "A form on the SiC that relaxed about 0.5 eV lower than the one given there isn't counted, since in it the guest has sunk into the other material, or displaced one of its atoms. In r²SCAN, PBEsol and RPBE, on the faces, the cell without the guest is magnetic, and the guest can change its moments. ", "r²SCAN": 1.74, "PBEsol": 1.58, "RPBE": 1.52}, {"member": "Cr", "r²SCAN": 0.31, "RPBE": 0.23}, {"member": "Mn", "r²SCAN": 0.42, "PBEsol": 0.32, "RPBE": 0.18}, {"member": "Co", "r²SCAN": 0.3, "PBEsol": 0.31, "RPBE": 0.08}, {"member": "Ni", "note": "In r²SCAN, PBEsol and RPBE, on the faces, the cell without the guest is magnetic, and the guest can change its moments. ", "r²SCAN": 0.33, "PBEsol": 0.33, "RPBE": 0.16}, {"member": "Cu", "note": "In r²SCAN, PBEsol and RPBE, on the faces, the cell without the guest is magnetic, and the guest can change its moments. ", "r²SCAN": 0.18, "PBEsol": -0.06, "RPBE": -0.25}, {"member": "Zn", "note": "In r²SCAN, PBEsol and RPBE, on the faces, the cell without the guest is magnetic, and the guest can change its moments. ", "r²SCAN": -0.43, "PBEsol": -1.08, "RPBE": -0.94}, {"member": "Ge", "note": "In r²SCAN, PBEsol and RPBE, on the faces, the cell without the guest is magnetic, and the guest can change its moments. ", "r²SCAN": -0.75, "PBEsol": -1.15, "RPBE": -1.04}, {"member": "Zr", "note": "A form on the SiC that relaxed about 0.7 eV lower than the one given there isn't counted, since in it the guest has sunk into the other material, or displaced one of its atoms. In r²SCAN, PBEsol and RPBE, on the faces, the cell without the guest is magnetic, and the guest can change its moments. ", "r²SCAN": 1.75, "PBEsol": 1.46, "RPBE": 1.52}, {"member": "Mo", "note": "In r²SCAN, PBEsol and RPBE, on the faces, the cell without the guest is magnetic, and the guest can change its moments. ", "r²SCAN": 1.91, "PBEsol": 1.96, "RPBE": 1.68}, {"member": "Ag", "note": "In r²SCAN, PBEsol and RPBE, on the faces, the cell without the guest is magnetic, and the guest can change its moments. ", "r²SCAN": -0.81, "PBEsol": -0.95, "RPBE": -1.25}, {"member": "Sn", "note": "In r²SCAN, PBEsol and RPBE, on the faces, the cell without the guest is magnetic, and the guest can change its moments. ", "r²SCAN": -1.32, "PBEsol": -1.68, "RPBE": -1.61}, {"member": "Ta", "note": "A form on the SiC that relaxed about 0.9 eV lower than the one given there isn't counted, since in it the guest has sunk into the other material, or displaced one of its atoms. In r²SCAN, PBEsol and RPBE, on the faces, the cell without the guest is magnetic, and the guest can change its moments. ", "r²SCAN": 3.04, "PBEsol": 2.95, "RPBE": 2.77}, {"member": "W", "note": "In r²SCAN, PBEsol and RPBE, on the faces, the cell without the guest is magnetic, and the guest can change its moments. ", "r²SCAN": 2.89, "PBEsol": 3.11, "RPBE": 2.66}], "agreement": {"margin": 0.05, "RPBE against r²SCAN": {"on_each_member's_sign": {"agree": 22, "disagree": 2, "too_close_to_tell": 1}, "on_each_pair's_order": {"agree": 287, "disagree": 3, "too_close_to_tell": 10}, "mean_difference": -0.242, "mean_absolute_difference_as_percent_of_the_mean_size": 17.7, "mean_absolute_difference_in_changes_between_members_as_percent_of_their_mean_size": 5.9}, "PBEsol against r²SCAN": {"on_each_member's_sign": {"agree": 21, "disagree": 2, "too_close_to_tell": 1}, "on_each_pair's_order": {"agree": 263, "disagree": 6, "too_close_to_tell": 7}, "mean_difference": -0.275, "mean_absolute_difference_as_percent_of_the_mean_size": 21.2, "mean_absolute_difference_in_changes_between_members_as_percent_of_their_mean_size": 12.6}}}]}